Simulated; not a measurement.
{"formula": "SiC", "space_group": "F-43m", "property": "the electronic permittivity and Born charges in a chosen functional, on the same structure", "method": {"name": "the electrons' response, starting from the crystal as relaxed in r²SCAN", "program": "our DFT code", "settings": {"functional": "r2scan"}, "run_in": "r²SCAN", "as_run": ["Our DFT code calculated the response to a field by perturbation theory in r²SCAN, on the structure from r²SCAN."], "by_quantity": ["birefringence: r²SCAN, on the structure from r²SCAN, of the electrons alone, at long wavelengths; in size", "electronic permittivity: r²SCAN, on the structure from r²SCAN", "refractive index: r²SCAN, on the structure from r²SCAN, of the electrons alone, at long wavelengths"], "in_general": "Perturbation theory in the chosen functional, with no U, gives the electrons' response to a uniform field, with local fields and exchange and correlation. The structure and magnetic order stay the ground state's, so a difference between functionals is the electrons' alone. Against about 20 crystals' measurements, the mean permittivity in PBEsol was typically 10% high, in r²SCAN 4% high and in HSE06 2% off, more at narrow gaps. Our DFT code, or in a repeat VASP, gives the permittivity and the Born charges, and our own scripts impose the crystal's symmetry and the charges' sum rule, and take square roots for the indices."}, "notes": ["Our DFT code calculated the response to a field by perturbation theory in r²SCAN, on the structure from r²SCAN."], "structure": {"cell": {"a": 4.356}, "sites": [["Si", "4a", 0, 0, 0], ["C", "4c", 0.25, 0.25, 0.25]], "relaxed_in": "r²SCAN", "starting_structure": "a measured one from the Crystallography Open Database"}, "values": {"electronic_permittivity_in_r²SCAN": 6.52, "refractive_index_in_r²SCAN": 2.554, "birefringence_in_r²SCAN": 0}, "notes_on_the_results": {"notes": ["Electronic permittivity ε∞, with the ions held: 6.52. Well below the gap and above the vibrations, the mean gives a refractive index of 2.554.", "Born charges in e, as means over directions: Si +2.72, C −2.72."]}, "run_times": {"this_calculation": ["Our DFT code, r²SCAN single point (2 atoms, 432 k-points): 1 s on 4 vCPUs (Intel Xeon).", "Our DFT code, r²SCAN DFPT permittivity and Born charges with their ground state (2 atoms, 432 k-points, 576-point k-mesh for the field's response in a reduced basis): 7 s on 4 vCPUs (Intel Xeon).", "Together these used 32 vCPU-seconds."]}}